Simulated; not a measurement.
{"formula": "Pd8Bi2S", "space_group": "Immm", "property": "electric field gradients and quadrupole couplings", "method": {"name": "r²SCAN", "program": "dft", "known_error": "In our tests on 74 crystals, 83 quadrupole couplings of various elements lay typically 10% from the measured ones, and within 25% four times in five, though small ones can be far off."}, "notes": ["The gradients are for atoms at rest. Vzz is the tensor's principal value of largest size. A coupling is the size of eQVzz/h, for the isotope's tabulated quadrupole moment Q (Stone, IAEA, INDC(NDS)-0833, 2021, and for Bi arXiv:2503.19488). A site's number counts its element's sites in the structure's order. The gradients are calculated with harder PAW data than usual, which can change the gradients at elements other than Bi by about a tenth.", "Spin–orbit coupling is left out, which can move the gradients at and beside Bi. In our tests it moved some heavy elements' by next to nothing, and Bi's in Bi₂Se₃ by over half."], "caution": "Some of these results are doubtful; see the notes after them.", "values": {"sites": {"Pd1": {"Vzz_1e21_V_per_m2": null}, "Pd2": {"Vzz_1e21_V_per_m2": null}, "Pd3": {"Vzz_1e21_V_per_m2": null}, "Bi": {"Vzz_1e21_V_per_m2": -16.9, "asymmetry": 0.89, "Vzz_axis": "along a", "isotope": "209Bi", "quadrupole_coupling_size_MHz": 173, "highest_NQR_line_MHz": 26.9}, "S": {"Vzz_1e21_V_per_m2": 1.37, "asymmetry": 0.76, "isotope": "33S", "quadrupole_coupling_size_MHz": 2.29, "highest_NQR_line_MHz": 1.25}}}, "structure": {"cell": {"a": 4.659, "b": 5.856, "c": 13.787}, "sites": [["Pd", "4g", 0, 0.2345, 0], ["Pd", "4i", 0, 0, 0.1954], ["Pd", "8l", 0, 0.2459, 0.374], ["Bi", "4j", 0.5, 0, 0.3209], ["S", "2b", 0, 0.5, 0.5]], "relaxed_in": "r²SCAN", "starting_structure": "a calculated one from the Alexandria database"}, "ground_state": {"method": "r²SCAN", "program": "dft", "energy_above_hull_meV_per_atom": 65, "magnetic_order": "none"}, "notes_on_the_results": {"notes": ["In 10²¹ V/m², Vzz comes out as −1.88 (asymmetry 0.15) at Pd1, −2.75 (asymmetry 0.98) at Pd2 and +1.96 (asymmetry 0.14) at Pd3. That isn't given as a value, since it's what is left of large parts that cancel, on which our codes have disagreed.", "By Löwdin's projections, Bi's p orbital along the axis of Vzz holds 1.10 electrons, and the two across it 1.04 each on average. These counts move charge from anions to cations, so they compare only between sites with like neighbours, and to about 0.03 electron. In our tests an imbalance of under 0.2 electron followed the gradient poorly.", "At S, a coarser mesh of k-points may change the gradient by up to a quarter, or by 0.04 × 10²¹ V/m² where it is small.", "Where the asymmetry is near 1, Vzz's sign and axis say little."]}, "run_times": {"this_property": ["r²SCAN single point with electric field gradients (11 atoms, 1,125 k-points, 800 eV cutoff): 39 s on 16 vCPUs (AMD EPYC).", "r²SCAN single point with electric field gradients (11 atoms, 480 k-points, 800 eV cutoff): 1.7 min on 4 vCPUs (Intel Xeon).", "r²SCAN single point (11 atoms, 480 k-points): 70 s on 4 vCPUs (Intel Xeon).", "Together these used 22 vCPU-minutes."]}}